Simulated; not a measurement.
{"formula": "CdCr2O4", "space_group": "Fd-3m", "property": "the optical frequencies, with the atoms that move in each", "method": {"name": "lattice dynamics at Γ, starting from the crystal as relaxed in vdW-DF3-opt2", "program": "VASP 6.6.1", "run_in": "vdW-DF3-opt2", "as_run": ["VASP calculated the vibrations at Γ from displacements in vdW-DF3-opt2, for the relaxed crystal, in its magnetic order and averaged over that order's domains."], "in_general": "The harmonic frequencies at the zone centre of the primitive cell are calculated in the ground state's own method and magnetic order, for a metal or an insulator. They leave out the longitudinal shift, anharmonicity and the rest of the zone, so they can't show that a crystal is stable. Against 15 or more crystals' measurements, r²SCAN's and HSE06's highest frequency was typically 2 or 3% off, more if soft. Our DFT code gives the force constants, or VASP the forces on displaced atoms, from which our own scripts take them. The scripts impose the crystal's symmetry and the acoustic sum rule, and find the modes."}, "notes": ["VASP calculated the vibrations at Γ from displacements in vdW-DF3-opt2, for the relaxed crystal, in its magnetic order and averaged over that order's domains."], "structure": {"origin_choice": 2, "cell": {"a": 8.605}, "sites": [["Cd", "8a", 0.125, 0.125, 0.125], ["Cr", "16d", 0.5, 0.5, 0.5], ["O", "32e", 0.2687, 0.2687, 0.2687]], "relaxed_in": "vdW-DF3-opt2", "starting_structure": "a measured one from the Crystallography Open Database"}, "values": {"lowest_optical_vibration_at_Γ_in_cm⁻¹": 127, "highest_vibration_at_Γ_without_the_longitudinal_shift_in_cm⁻¹": 660}, "notes_on_the_results": {"notes": ["Optical vibrations at Γ in cm⁻¹, each with the element that has the largest share of its kinetic energy: 127 (×3, 96% Cd), 136 (×3, 49% Cd), 188 (×3, 74% Cr), 275 (×2, 97% Cr), 332 (×3, 81% Cr), 392 (×3, 100% O), 406 (×3, 74% O), 417 (96% Cr), 426 (×2, 100% O), 433 (×2, 97% O), 448 (×3, 65% O), 470 (×3, 98% O), 567 (×3, 98% O), 578 (×3, 84% O), 634 (96% O), 660 (100% O). In a polar crystal these are the transverse frequencies.", "Each element's frequency in cm⁻¹, if one of its atoms moved in every primitive cell, all in step, with the other atoms held, as a root mean square over sites and directions: Cd 157, Cr 315 and O 470. The root mean square of all the frequencies at Γ, with the three acoustic ones as zero, is 397 cm⁻¹."]}, "run_times": {"this_calculation": ["VASP, vdW-DF3-opt2 forces in one displaced cell for Γ phonons, 11 runs (28 atoms, 72 k-points, spin-polarised): 15 to 30 min each on 16 vCPUs, summing to 3.9 h."]}}